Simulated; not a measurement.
{"formula": "Cs3Na2AgF9", "space_group": "P-3m1", "property": "plasma frequency and Fermi velocity", "method": {"name": "r²SCAN", "program": "The DFT code and BoltzTraP2 26.3.1", "known_error": "In our tests on 28 metals, its plasma frequencies missed the measured ones by 13% in the median and were mostly too high, most of all in the magnets Fe and FeSn, at 1.7 and 2.6 times the measured."}, "notes": ["BoltzTraP2 interpolated the bands from 573 irreducible k-points. The sums over the Fermi surface are at 300 K, without spin–orbit coupling, averaged over magnetic domains. The plasma frequency is Drude's, unscreened. All electrons are taken to have one mean free path λ, which isn't calculated. Correlations that make electrons heavier are left out.", "These are the figures of the magnetic order that is given, and can change much with that order.", "The remaining notes are on the crystal's structure and ground state.", "Without a U, r²SCAN can turn an insulating oxide or halide with moments into a metal.", "r²SCAN can give a metal moments that are too large, or that the real one lacks, and can choose the wrong order."], "caution": "Some of these results are doubtful; see the notes after them.", "structure": {"cell": {"a": 6.3, "c": 7.751}, "sites": [["Cs", "1a", 0, 0, 0], ["Cs", "2d", "1/3", "2/3", 0.3051], ["Na", "2d", "1/3", "2/3", 0.8398], ["Ag", "1b", 0, 0, 0.5], ["F", "3e", 0.5, 0, 0], ["F", "6i", 0.1522, 0.8478, 0.6475]], "relaxed_in": "r²SCAN", "starting_structure": "a calculated one from the Alexandria database"}, "values": {"plasma_frequency_eV": 0.46, "rms_fermi_velocity_1e5_m_per_s": 0.46, "resistivity_times_mean_free_path_1e-16_ohm_m2": 121, "lowest_plasma_frequency_eV": 0.2, "highest_plasma_frequency_eV": 0.54, "resistivity_times_mean_free_path_along_best_axis_1e-16_ohm_m2": 90.2, "resistivity_times_mean_free_path_along_worst_axis_1e-16_ohm_m2": 376, "spin_polarisation_of_current_percent": 100}, "ground_state": {"method": "r²SCAN", "program": "dft", "energy_above_hull_meV_per_atom": 21, "magnetic_order": "ferromagnetic", "kind_of_order_is_decided_in_this_method": false}, "notes_on_the_results": {"notes": ["The plasma frequency is 0.54 eV in the ab plane and 0.20 along c, with a root mean square of 0.46.", "The resistivity times λ is 90.2 × 10⁻¹⁶ Ω m² in the ab plane and 376 along c, with a harmonic mean of 121.", "The mean plasma frequency is 0.46 eV for the majority spin and 0.02 eV for the minority spin, which add in squares. In these sums the two spins have 0.67 and 0.00 states per eV and atom. With one relaxation time, the current's spin polarisation is 100%, in favour of the majority spin.", "A plasma frequency under 0.2 eV may be mostly the k-mesh's noise.", "The remaining notes are on the crystal's structure and ground state.", "The magnetic order is undecided, since the lowest states are too close to rank with confidence.", "A distortion to a lower symmetry strains the crystal by up to 0.9% and shifts atoms by up to 0.08 Å, which is averaged out in the structure that is given.", "The ground state's Fermi level lies about 0.1 eV below a gap of about 0.5 eV, with 1 hole between them for every 15 atoms."]}, "run_times": {"this_property": ["r²SCAN single point with band energies, 5 runs (15 atoms, 384 k-points, spin-polarised): from 39 s (bands at 86 k-points) to 2.0 min (bands at 320 k-points) on 16 vCPUs, summing to 6.9 min.", "BoltzTraP2, band interpolation and Boltzmann transport, 3 runs (15 atoms, 12 bands): from 3 s (86 irreducible k-points) to 5 s (573 irreducible k-points) on 4 vCPUs (AMD EPYC), summing to 12 s.", "Together these used 1.8 vCPU-hours."]}}